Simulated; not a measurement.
{"formula": "RbMgF3", "space_group": "Pm-3m", "property": "Bader charges", "method": {"name": "r²SCAN, with Bader's analysis of the density", "program": "our DFT code", "known_error": "In our tests on over 100 crystals, our DFT code's and VASP's mean charges of an element differed by 0.01 e in the median, and by about 0.3 e at most, in perchlorates, where our DFT code's match a calculation with all the electrons."}, "notes": ["A Bader charge is not an oxidation state: in a salt it's usually smaller, and in an alloy it also counts how the atoms share the space.", "Our own script averages the atoms' charges, and gives any maximum of the density on a bond between two like atoms of a non-metal or metalloid to those atoms.", "The remaining notes are on the crystal's structure and ground state.", "The gap of a halide in r²SCAN is typically 25 to 35% too narrow, by our tests."], "values": {"mean_charges_e": {"Rb": 0.89, "Mg": 1.8, "F": -0.9}, "mean_basin_volumes_Å3": {"Rb": 20.8, "Mg": 4.6, "F": 13.8}}, "structure": {"cell": {"a": 4.06}, "sites": [["Rb", "1a", 0, 0, 0], ["Mg", "1b", 0.5, 0.5, 0.5], ["F", "3c", 0, 0.5, 0.5]], "relaxed_in": "r²SCAN", "starting_structure": "a calculated one from the Materials Project"}, "ground_state": {"method": "r²SCAN", "program": "our DFT code", "energy_above_hull_meV_per_atom": 0, "magnetic_order": "none"}, "run_times": {"this_property": ["Our DFT code, r²SCAN single point with Bader charges (5 atoms, 9×9×9 k-mesh): 3 s on 4 vCPUs (AMD EPYC)."]}}